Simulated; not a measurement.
{"series": "Al(CH3CH(CH3)O)(N(CH3)2)2* → Al(N(CH3)2)2* + CH3CH(CH3)O*, on the clean faces of conductors", "what_changes": "the face", "about": "These values are gathered from the members' own records, and the series may have further members that aren't given here. A pair of members is compared in the methods that have both. The methods disagree on it if two put it in opposite orders, each by more than any stated margin, and it's otherwise too close to tell if one is within that margin. Signs are counted likewise. A percentage is null where the mean size is within the margin. Agreement between methods doesn't show that they're right.", "quantities": [{"quantity": "the reaction's energy, in eV", "methods_and_checks": ["Plane-wave PAW DFT. rev-vdW-DF2 made the structures and vibrations, from starts that learned potentials proposed, and r²SCAN+rVV10, optB88-vdW and RPBE are single points on those structures. optB88-vdW is close kin to rev-vdW-DF2, so their agreement shows little, and RPBE has no dispersion, so it binds large fragments too weakly. A star marks what is adsorbed. Each fragment is alone in its cell on a clean face, where a film that grows is crowded and rough. Energies are electronic, with no zero-point energy unless they say so. Against 9 binding energies of H, O and small molecules on Ru, Rh and Ir, derived from measurements, the mean absolute error was 0.33 eV (29% of the mean size) in rev-vdW-DF2, 0.49 (43%) in r²SCAN+rVV10, 0.33 (29%) in optB88-vdW and 0.29 (25%) in RPBE. In rev-vdW-DF2, all of them were too strong. RPBE's error is mostly that of NH₃ and two alkanes, which it binds too weakly or not at all. In rev-vdW-DF2, 7 differences between them of over 0.2 eV (0.61 on average) were 25% off, and 100% had the right sign. So rev-vdW-DF2 missed our pass mark (0.2 eV and 25%, with differences under 50% off and 85% right in sign). Trends between faces are barely tested. No measured case had a halogen, a precursor or a large ligand, or was on Mo or a compound. In all 26 whole reactions that were checked against tabulated enthalpies (of metal halides, carbonyls and RuO₄), all four methods put the way from the gaseous precursor to the film too far uphill, by a mean 1.6 to 1.9 eV a molecule (47% to 57% of the mean size). Their spread doesn't show this error, and how it's shared among the steps is unknown."], "members": [{"member": "Al₃Ti(110)", "rev-vdW-DF2": 0.01, "r²SCAN+rVV10": 0.05, "optB88-vdW": 0.06, "RPBE": -0.31}, {"member": "γ-TiAl(110)", "rev-vdW-DF2": 0.05, "r²SCAN+rVV10": 0.12, "optB88-vdW": 0.09, "RPBE": -0.18}], "agreement": {"margin": 0.05, "all methods but RPBE": {"on_each_member's_sign": {"agree": 0, "disagree": 0, "too_close_to_tell": 2}, "on_each_pair's_order": {"agree": 0, "disagree": 0, "too_close_to_tell": 1}}, "all methods": {"on_each_member's_sign": {"agree": 0, "disagree": 2}, "on_each_pair's_order": {"agree": 0, "disagree": 0, "too_close_to_tell": 1}}, "r²SCAN+rVV10 against rev-vdW-DF2": {"on_each_member's_sign": {"agree": 0, "disagree": 0, "too_close_to_tell": 2}, "on_each_pair's_order": {"agree": 0, "disagree": 0, "too_close_to_tell": 1}, "mean_difference": 0.055, "mean_absolute_difference_as_percent_of_the_mean_size": null, "mean_absolute_difference_in_changes_between_members_as_percent_of_their_mean_size": null}, "optB88-vdW against rev-vdW-DF2": {"on_each_member's_sign": {"agree": 0, "disagree": 0, "too_close_to_tell": 2}, "on_each_pair's_order": {"agree": 0, "disagree": 0, "too_close_to_tell": 1}, "mean_difference": 0.045, "mean_absolute_difference_as_percent_of_the_mean_size": null, "mean_absolute_difference_in_changes_between_members_as_percent_of_their_mean_size": null}, "RPBE against rev-vdW-DF2": {"on_each_member's_sign": {"agree": 0, "disagree": 0, "too_close_to_tell": 2}, "on_each_pair's_order": {"agree": 0, "disagree": 0, "too_close_to_tell": 1}, "mean_difference": -0.275, "mean_absolute_difference_as_percent_of_the_mean_size": null, "mean_absolute_difference_in_changes_between_members_as_percent_of_their_mean_size": null}}}, {"quantity": "the barrier, as the rise from the reactants to the highest of them, the top and the products, in eV", "methods_and_checks": ["Plane-wave PAW DFT. rev-vdW-DF2 made the structures and vibrations, from starts that learned potentials proposed, and r²SCAN+rVV10, optB88-vdW and RPBE are single points on those structures. optB88-vdW is close kin to rev-vdW-DF2, so their agreement shows little, and RPBE has no dispersion, so it binds large fragments too weakly. A star marks what is adsorbed. Each fragment is alone in its cell on a clean face, where a film that grows is crowded and rough. Energies are electronic, with no zero-point energy unless they say so. Against 15 barriers of small molecules on Ru, Rh, Ir and NiAl, derived from measurements (three are those of functionals that match molecular beams, one of them RPBE), the mean absolute error was 0.41 eV (46% of the mean size) in rev-vdW-DF2, 0.50 (55%) in r²SCAN+rVV10, 0.35 (39%) in optB88-vdW and 0.16 (18%) in RPBE. On average rev-vdW-DF2 put the 7 from the gas 0.56 eV (77%) too low, the 5 splittings on the surface 0.29 eV (31%) too low and the 3 recombinations 0.28 eV (22%) too high. In rev-vdW-DF2, 29 differences between them of over 0.2 eV (0.87 on average) were 58% off, and 86% had the right sign. So rev-vdW-DF2 missed our pass mark (0.2 eV and 25%, with differences under 50% off and 85% right in sign). RPBE met it. Trends between faces are barely tested. No measured case had a halogen, a precursor or a large ligand, or was on Mo or a silicide. In all 26 whole reactions that were checked against tabulated enthalpies (of metal halides, carbonyls and RuO₄), all four methods put the way from the gaseous precursor to the film too far uphill, by a mean 1.6 to 1.9 eV a molecule (47% to 57% of the mean size). Their spread doesn't show this error, and how it's shared among the steps is unknown."], "members": [{"member": "Al₃Ti(110)", "rev-vdW-DF2": 0.68, "r²SCAN+rVV10": 0.79, "optB88-vdW": 0.69, "RPBE": 0.59}, {"member": "γ-TiAl(110)", "rev-vdW-DF2": 0.74, "r²SCAN+rVV10": 0.87, "optB88-vdW": 0.75, "RPBE": 0.64}], "agreement": {"margin": 0.05, "all methods but RPBE": {"on_each_member's_sign": {"agree": 2, "disagree": 0}, "on_each_pair's_order": {"agree": 1, "disagree": 0}}, "all methods": {"on_each_member's_sign": {"agree": 2, "disagree": 0}, "on_each_pair's_order": {"agree": 0, "disagree": 0, "too_close_to_tell": 1}}, "r²SCAN+rVV10 against rev-vdW-DF2": {"on_each_member's_sign": {"agree": 2, "disagree": 0}, "on_each_pair's_order": {"agree": 1, "disagree": 0}, "mean_difference": 0.12, "mean_absolute_difference_as_percent_of_the_mean_size": 16.9, "mean_absolute_difference_in_changes_between_members_as_percent_of_their_mean_size": 33.3}, "optB88-vdW against rev-vdW-DF2": {"on_each_member's_sign": {"agree": 2, "disagree": 0}, "on_each_pair's_order": {"agree": 1, "disagree": 0}, "mean_difference": 0.01, "mean_absolute_difference_as_percent_of_the_mean_size": 1.4, "mean_absolute_difference_in_changes_between_members_as_percent_of_their_mean_size": 0.0}, "RPBE against rev-vdW-DF2": {"on_each_member's_sign": {"agree": 2, "disagree": 0}, "on_each_pair's_order": {"agree": 0, "disagree": 0, "too_close_to_tell": 1}, "mean_difference": -0.095, "mean_absolute_difference_as_percent_of_the_mean_size": 13.4, "mean_absolute_difference_in_changes_between_members_as_percent_of_their_mean_size": 16.7}}}]}